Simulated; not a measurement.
{"formula": "HfAuAl", "space_group": "P-62m", "property": "relaxed structure and formation energy", "method": {"name": "r²SCAN", "program": "our DFT code", "known_error": "On alloys and other crystals with few anions or none in our tests, it missed measured formation enthalpies by 0.05 eV per atom and volumes by 1.5% on average. Its competing phases and elements may have used one too. Put on one zero, their energies agreed within 0.13 meV per atom in nine of ten, but about one magnetic run in fifty ended in another state."}, "notes": ["A learned potential took the relaxation's first steps, and DFT finished it. No distortion of lower symmetry was looked for, except any that an order of spins or orbitals brings, so the crystal may be unstable against one.", "The values with spin–orbit coupling rest on a further run, with no atom moved. All the others leave it out. In our tests on six compounds, our DFT code and VASP differed by 0.01 eV per atom on average in the coupling's effect on the formation energy.", "The hull is built from a list of measured and predicted phases of these elements, in the same method. Most of those were relaxed by a learned potential and then loosely by DFT, which in a few left the potential's cell as it was.", "In our tests the cohesive energies of 22 transition metals missed by 0.4 eV per atom on average, and a compound carries its elements' errors in proportion.", "The states at the Fermi level are averaged over about 0.1 eV.", "A label such as Au1 counts that element's sites, in the structure's order.", "The formation energy is relative to hcp Hf, fcc Au and fcc Al."], "values": {"formation_energy_eV_per_atom": -0.626, "energy_above_hull_meV_per_atom": 0, "cohesive_energy_eV_per_atom": 5.09, "band_gap_eV": 0.0, "states_at_fermi_level_per_eV_per_atom": 0.27, "unenhanced_sommerfeld_coefficient_mJ_per_K2_per_mol_of_atoms": 0.64, "density_g_per_cm3": 12.27, "volume_Å3_per_atom": 18.16, "magnetic_order": "none", "formation_energy_with_spin_orbit_eV_per_atom": -0.675, "band_gap_with_spin_orbit_eV": 0.0, "states_at_fermi_level_with_spin_orbit_per_eV_per_atom": 0.31, "dimensions_of_bonding": 3, "is_polar": false, "nearest_neighbours_Å": {"Au–Al": 2.59, "Hf–Au": 2.84}, "neighbours": {"Hf": "5 Au (1 at 2.84 and 4 at 2.89 Å), 6 Al (2 at 3.04 and 4 at 3.22 Å) and 4 Hf at 3.52 Å", "Au1": "6 Al at 2.66 Å and 3 Hf at 2.84 Å", "Au2": "3 Al at 2.59 Å and 6 Hf at 2.89 Å", "Al": "4 Au (2 at 2.59 and 2 at 2.66 Å), 2 Al at 2.93 Å and 6 Hf (2 at 3.04 and 4 at 3.22 Å)"}, "shortest_distances_of_other_pairs_Å": {"Au–Au": 3.91}, "lowest_mixture_of_other_formulas": [{"formula": "Hf2AuAl3", "space_group": "R-3m", "share_of_atoms": 0.667, "formation_energy_eV_per_atom": -0.591, "structure_is_from": "the Materials Project"}, {"formula": "HfAu2", "space_group": "I4/mmm", "share_of_atoms": 0.333, "formation_energy_eV_per_atom": -0.596, "structure_is_from": "the Materials Project"}], "energy_above_that_mixture_meV_per_atom": -34}, "structure": {"cell": {"a": 6.779, "c": 4.106}, "sites": [["Hf", "3f", 0.419, 0, 0], ["Au", "1a", 0, 0, 0], ["Au", "2d", "1/3", "2/3", 0.5], ["Al", "3g", 0.7505, 0, 0.5]], "relaxed_in": "r²SCAN", "before_relaxation": {"source": "a calculated one from the Alexandria database", "space_group": "P-62m", "cell": {"a": 6.812, "c": 4.132}, "sites": [["Hf", "3f", 0.4198, 0, 0], ["Au", "1a", 0, 0, 0], ["Au", "2d", "1/3", "2/3", 0.5], ["Al", "3g", 0.7507, 0, 0.5]]}}, "notes_on_the_results": {"notes": ["Another structure of this formula, one from our own calculations in space group P6_3mc, lies 6 meV per atom above the crystal.", "The relaxed crystal is itself among the listed phases, one from our own calculations.", "No lower state came from starting with parallel spins.", "It has no gap, as the valence and conduction bands overlap, by at least 0.23 eV.", "With spin–orbit coupling it has no gap, as the valence and conduction bands overlap by at least 0.31 eV. Without it there is none, as they overlap by at least 0.23 eV. The two overlaps come from different k-points, so a change in them needn't all be the coupling's."]}, "run_times": {"relaxation_and_ground_state": ["The learned potential PET-MAD, first guess at the structure, which DFT may not use (9 atoms): 18 s on 4 vCPUs (AMD EPYC).", "Our DFT code, r²SCAN single point, 5 runs (9 atoms): from 17 s (243 k-points, light settings) to 29 s (243 k-points, spin-polarised, light settings) on 4 vCPUs (AMD EPYC), summing to 1.9 min.", "Our DFT code, r²SCAN relaxation (9 atoms, 324 k-points, 5 steps): 31 s on 4 vCPUs (AMD EPYC).", "Our DFT code, r²SCAN single point with band energies, 2 runs (9 atoms, 360 k-points): 12 s (bands at 134 k-points) and 22 s (bands at 374 k-points) on 16 vCPUs (AMD EPYC).", "Our DFT code, r²SCAN single point with band energies, 2 runs (9 atoms, 360 k-points): 13 s (bands at 15 k-points) and 17 s (bands at 21 k-points) on 4 vCPUs (AMD EPYC).", "Our DFT code, r²SCAN single point with density of states (9 atoms, 175 k-points, 1,400-point k-mesh for the density of states): 26 s on 4 vCPUs (AMD EPYC).", "Our DFT code, r²SCAN+SOC single point with density of states (9 atoms, 175 k-points, 1,400-point k-mesh for the density of states): 32 s on 16 vCPUs (AMD EPYC).", "Our DFT code, r²SCAN+SOC single point with band energies (9 atoms, 175 k-points, bands at 11 k-points): 16 s on 16 vCPUs (AMD EPYC).", "Together these used 37 vCPU-minutes."]}}